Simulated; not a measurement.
{"formula": "SrGa2O4", "space_group": "P2_1/c", "property": "point defect", "of": {"defect": "interstitial Ga"}, "method": {"name": "r²SCAN supercell at one k-point, searched from several starting structures in PBEsol, relaxed in VASP, given its energies by single points in our DFT code, corrected for its size, and set against HSE06's band edges, with VASP's changes of energy in a larger supercell of 224 atoms", "program": "VASP 6.6.1 for the supercells' structures, with our DFT code for their energies, our DFT code for the band edges and the permittivity, and pydefect 0.10.1 for the correction", "known_error": "This sort of defect wasn't checked systematically, but donors' levels deeper than 0.1 eV were 0.4 eV from measured ones on average, and anion vacancies' 0.6 eV; formation energies were 0.5 eV off for Schottky and Frenkel pairs, nearly all in halides, and a like calculation of neutral oxygen vacancies was 0.8 eV off; those tests had no larger supercell. All those tests but the oxygen vacancies' had VASP's energies for the supercells, and not our DFT code's. The cells weren't relaxed again in our DFT code, which would usually change the energies only slightly. A capture's relaxation and emission peak are more sensitive to that."}, "notes": ["Charges from +3 to +1 were calculated, in a supercell of 112 atoms whose images lie 12.0 Å apart. There, at one mean-value k-point, away from Γ, VASP relaxed 66 defect structures with PBEsol, and then, with r²SCAN, the best at each charge that the defect held. A relaxation stops, often at its first step in the second functional, once it is predicted to gain under 4 meV more in the first or 8 meV in the second, and that gain is counted. One that runs out of steps may have up to 50 meV left. The size correction (after Kumagai and Oba) uses a static permittivity of 8.9 to 13.2 by axis.", "The remaining notes are on the crystal's structure and ground state.", "The gap in r²SCAN is typically 20 to 30% too narrow, by our tests."], "caution": "Some of these results are doubtful; see the notes after them.", "values": {"host_band_gap_eV": 4.53, "stable_charges": [3, 1], "further_charges_may_be_stable": true, "transition_levels": [{"charges": "+3/+1", "above_valence_band_eV": 2.89, "below_conduction_band_eV": 1.64}], "formation_energy_with_fermi_level_at_valence_band_top_eV": {"+3": -6.61, "+2": -3.28, "+1": -0.82}, "formation_energy_with_fermi_level_in_mid_gap_eV": 0.19, "growth_for_these_energies": {"favours_the_defect": "most", "chemical_potentials_from_elements_at_0_K_eV": {"Ga": 0.0}, "in_equilibrium_with": ["elemental Ga"]}, "opposite_growth": {"chemical_potentials_from_elements_at_0_K_eV": {"Ga": -3.8}, "in_equilibrium_with": ["O₂ gas at 1000 K and 1 bar", "solid Sr₃Ga₄O₉ from the Materials Project"], "adds_to_formation_energy_eV": 3.8}, "capture_of_a_carrier": {"charge_before": 1, "captures": "hole", "zero_phonon_line_eV": 2.46, "relaxation_energy_eV": 1.39, "mean_phonon_energy_meV": 48, "huang_rhys_factor": null, "classical_barrier_to_nonradiative_capture_eV": 0.2, "emission_peak_if_radiative_eV": 1.07, "emission_width_at_300_K_eV": 0.71}}, "structure": {"cell": {"a": 8.119, "b": 10.752, "c": 12.002, "beta": 131.05}, "sites": [["Sr", "4e", 0.2035, 0.1532, 0.1994], ["Sr", "4e", 0.2208, 0.6089, 0.2256], ["Ga", "4e", 0.1683, 0.1144, 0.905], ["Ga", "4e", 0.2585, 0.6142, 0.9296], ["Ga", "4e", 0.3486, 0.1371, 0.5677], ["Ga", "4e", 0.4025, 0.6348, 0.593], ["O", "4e", 0.0829, 0.5353, 0.7498], ["O", "4e", 0.1056, 0.2413, 0.4542], ["O", "4e", 0.1852, 0.7164, 0.4163], ["O", "4e", 0.2449, 0.5197, 0.0524], ["O", "4e", 0.3165, 0.0266, 0.0794], ["O", "4e", 0.3144, 0.1165, 0.8355], ["O", "4e", 0.4524, 0.135, 0.472], ["O", "4e", 0.4637, 0.7176, 0.7516]], "relaxed_in": "r²SCAN", "starting_structure": "a calculated one from the Materials Project"}, "ground_state": {"method": "r²SCAN", "program": "our DFT code", "energy_above_hull_meV_per_atom": 0, "magnetic_order": "none"}, "notes_on_the_results": {"notes": ["Aligned by the mean electrostatic potential, HSE06's valence-band top lies 0.80 eV below r²SCAN's, and its conduction-band bottom 0.33 eV above r²SCAN's, whose gap is 3.39 eV with the supercell's settings. Unless it is said below, a deep level stays put while those edges move, so its depth changes by that edge's shift.", "The formation energies and levels are from single points in our DFT code with r²SCAN, at the same k-point, on the structures that VASP relaxed: the perfect cell's and the defect's at charges of +3, +2 and +1. The elements' energies are our DFT code's too, as the chemical potentials are. The structures, the spins, the orbitals that decide which states count, the band masses, the changes in the larger supercell and the relaxation that follows a capture are VASP's. So are r²SCAN's own gap and band edges above, and the energy by which the perfect crystal traps a carrier, which therefore compares only roughly with the energies here.", "With r²SCAN, VASP also relaxed the states that are stable or nearly so in a larger supercell, of 224 atoms whose images lie 16.1 Å apart, and corrected them likewise. That changed their energies by −0.25 eV at +3, −0.08 eV at +2 and −0.01 eV at +1. The results include those changes, while the structures, the relaxation that follows a capture and any other state's energy are the first cell's. Counting from the valence-band top, the first cell alone gave (+3/+1) at 2.78 eV; (+1/0) shallow, about 0.041 eV from the conduction-band bottom by a hydrogen-like model. Not all of that is settled. A still larger cell might move (+3/+1) and the formation energy by up to as much again, either way.", "The level (+3/+1) takes more than one electron at once (negative U), and there the charge +2 lies 0.43 eV higher.", "At a charge of +3, it has 5 O at 1.83 to 2.08 Å, and 2 O atoms have moved 0.8 to 1.1 Å off their sites. At a charge of +1, it has 3 O at 2.01 to 2.23 Å.", "At a charge of +1 the defect can capture a hole from the valence-band top, which frees 2.46 eV. The atoms then move, by 7.4 amu^½ Å in mass-weighted distance, and give 1.39 eV to phonons, so the emission peaks at 1.07 eV. Of that relaxation, 0.37 eV is the correction for the cell's size, mostly for the ions' polarisation beyond it. The motion and its forces are only those within the cell. By the forces that set off that motion, the phonons' mean energy is 48 meV, and so the Huang–Rhys factor is 29. That makes the band 0.61 eV wide at half its height in the cold, and 0.71 eV at 300 K. The two states' parabolas cross 0.20 eV up, which is the classical barrier to capture without light. Any error in HSE06's gap passes into these energies. This capture is at the level (+2/+1), 2.46 eV above the valence-band top and 2.07 eV below the conduction-band bottom. That isn't among the levels above, since the state at a charge of +2 misses being stable by 0.43 eV where it comes nearest. In that state, with one unpaired electron and 44% of the atoms' spin on one Ga, it has 4 O at 1.94 to 2.30 Å. Stiff modes rule the phonons' mean energy, and far softer ones the atoms' motion, so that Huang–Rhys factor can't be trusted. The hole is taken from its band's edge, though by this method it first traps itself in this crystal, by 1.16 eV, which would lower the zero-phonon line by as much. In our tests in GaN, this method's emission peaks were 0.15 to 0.9 eV too low.", "At a charge of +3 at least one starting structure didn't settle, or rearranged the whole cell, and is left out. No run was made at a negative charge, since the search stops where PBEsol shows no level of the defect's own for more electrons, so such a state isn't ruled out. No search was made for a distortion that traps its electron on the host's atoms, and one so light is taken to stay free.", "No charge more negative than +1 was calculated. The defect may rearrange again to take more carriers, so which of those are stable isn't known.", "These numbers aren't settled, and are only for information. With the Fermi level at the valence-band top, the formation energy came out at 3.67 eV at a charge of 0. Counted from the valence-band top, the runs put the level (+1/0) at 4.49 eV.", "O₂ is taken as no richer than at 1000 K and 1 bar, and all else is at 0 K. With the Fermi level less than 2.20 eV above the valence-band top its energy is below zero, so it would form until it had pushed the Fermi level back.", "The size correction reaches 1.6 eV in the first supercell, so the energy at a charge of +3 is less sure. Each charge's spin was chosen at a k-point that splits degenerate levels, and in PBEsol unless another came close there, so a higher one may be the true one. Only its likeliest places were calculated, so a lower one may have been missed. Only the nearest neighbours are listed, so longer bonds may be left out. HSE06 often makes so wide a gap too narrow, by a few tenths of an eV or, in the widest, by over 2 eV, so levels may lie further from one edge or both than is given, and one just inside the true gap may be missed. The edges' error also passes into the formation energies of charged states, and of those with a shallow or localised carrier."]}, "run_times": {"this_property": ["Our DFT code, r²SCAN single point (56 atoms, 16 k-points): 11 s on 16 vCPUs (AMD EPYC).", "Our DFT code, HSE06 single point with band energies (56 atoms, 8 k-points, bands at 5 k-points): 5.8 min on 32 vCPUs (AMD EPYC).", "Our DFT code, r²SCAN single point with band energies (56 atoms, 36 k-points, bands at 4 k-points): 20 s on 16 vCPUs (AMD EPYC).", "Our DFT code, r²SCAN DFPT Γ-point phonons, permittivity and Born charges with their ground state (56 atoms, 16 k-points, further k-points of its own for the field's response): 9.4 min on 16 vCPUs (AMD EPYC).", "pydefect, finite-size charge corrections, 76 runs: 2 to 4 s each on 4 vCPUs, summing to 3.0 min.", "Our DFT code, r²SCAN single point, 4 runs (1 k-point): from 55 s (113 atoms, charged cell) to 1.7 min (113 atoms, spin-polarised, charged cell) on 4 vCPUs (Intel Xeon), summing to 4.9 min.", "Its runs, timed or not, include those on the perfect crystal, and any on an element, but not those behind its hull of competing phases."]}}